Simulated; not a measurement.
{"formula": "Tl3PuCl6", "space_group": "P2_1/c", "property": "band gap", "method": {"name": "HSE06, without phonons or spin–orbit coupling", "program": "dft", "known_error": "We have no test on such magnets, and in our tests on four magnetic dioxides of actinides HSE06 missed the measured gap by 0.3 eV on average."}, "notes": ["The least direct gap is taken within one spin.", "Spin–orbit coupling, which is left out, splits a partly filled f shell, and may change this gap markedly.", "Coordinates of k are in the reciprocal axes of the conventional cell.", "The remaining notes are on the crystal's structure and ground state.", "A partly filled 5f shell has several states in r²SCAN, and a calculation can end in one that is up to 0.1 eV per atom above the lowest, with another gap and another ranking of the magnetic orders.", "r²SCAN puts the filled 5f levels of plutonium too high and the empty ones too low, so the real gap may be much wider than r²SCAN's, as it was by 1.5 to 2 eV in our tests of three dioxides.", "r²SCAN+rVV10 can choose the wrong magnetic order, or give one to a crystal that really has none."], "caution": "The crystal's structure or ground state is in some doubt; see the notes after the results.", "values": {"band_gap_eV": 3.52, "gap_type": "indirect", "valence_top_at": "zone-boundary point k = (0, 0.5, 0.5)", "conduction_bottom_at": "zone-boundary point k = (0.5, 0.5, −0.5)", "least_direct_gap_eV": 3.57, "least_direct_gap_at": "zone-boundary point k = (0, 0.5, 0.5)", "band_gap_with_spin_orbit_eV": null}, "structure": {"cell": {"a": 7.198, "b": 8.319, "c": 12.117, "beta": 120.48}, "sites": [["Tl", "2a", 0, 0, 0], ["Tl", "4e", 0.1987, 0.0913, 0.7438], ["Pu", "2d", 0.5, 0, 0.5], ["Cl", "4e", 0.137, 0.1578, 0.4537], ["Cl", "4e", 0.2753, 0.718, 0.4219], ["Cl", "4e", 0.4193, 0.0684, 0.2609]], "relaxed_in": "r²SCAN+rVV10", "starting_structure": "a calculated one from the Alexandria database"}, "ground_state": {"method": "r²SCAN+rVV10", "program": "dft", "energy_above_hull_meV_per_atom": 50, "band_gap_eV": 1.13, "band_gap_with_spin_orbit_eV": 0.9, "magnetic_order": "ferromagnetic", "kind_of_order_is_decided_in_this_method": false}, "notes_on_the_results": {"notes": ["Both edges belong to the majority spin.", "HSE06 with spin–orbit coupling isn't set up here for magnets. The change that the coupling makes in r²SCAN+rVV10 would leave a gap of 3.29 eV, but what it does to this partly filled shell there needn't hold in HSE06.", "The remaining notes are on the crystal's structure and ground state.", "The ground state's moments on plutonium are the spins alone, without the orbital moments that spin–orbit coupling brings. The real moments on plutonium, and their order, may be quite different, or they may vanish.", "The magnetic order is undecided, since the lowest states are too close to rank with confidence."]}, "run_times": {"this_property": ["HSE06 single point with band energies (20 atoms, 12 k-points, bands at 6 k-points, spin-polarised): 12 min on 16 vCPUs (Intel Xeon).", "HSE06 single point with band energies (20 atoms, 12 k-points, bands at 6 k-points, spin-polarised): 4.8 min on 32 vCPUs (AMD EPYC).", "PBEsol+U single point, 2 runs (20 atoms, 4 k-points, spin-polarised): 8 to 24 s each on 4 vCPUs (AMD EPYC).", "PBEsol+U search for the lowest filling of the orbitals (20 atoms, 4 k-points, spin-polarised, light settings): 51 s on 4 vCPUs (AMD EPYC).", "Together these used 5.8 vCPU-hours."]}}